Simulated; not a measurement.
{"formula": "BiCuO3", "space_group": "Pnma", "property": "effective masses", "method": {"name": "r²SCAN without spin–orbit coupling or phonons, as the bare bands' conductivity masses, averaged over each edge's carriers at 300 K", "program": "The DFT code and BoltzTraP2 26.3.1"}, "notes": ["A carrier's mass is the harmonic mean over directions.", "The distance to the next band is the least at one k-point, among the states within 0.1 eV of the edge.", "Coordinates of k are in the reciprocal axes of the conventional cell.", "The remaining notes are on the crystal's structure and ground state.", "r²SCAN binds monovalent Cu in oxides too weakly against divalent Cu and the metal, by about 0.1 eV for each Cu atom in our test against measurement. So it makes Cu₂O unstable against CuO and Cu, though the real one is stable.", "The ground state's two gaps alone don't show whether spin–orbit coupling has inverted the bands.", "r²SCAN puts Cu's and Ag's filled d levels too high, so such a compound's gap is typically 0.8 to 1.5 eV too narrow, and can close."], "caution": "Some of these results are doubtful; see the notes after them.", "values": {"electron_mass_mₑ": 2.1, "electron_masses_by_direction_mₑ": {"along a": 1.6, "along b": 1.9, "along c": 3.4}, "electron_density_of_states_mass_mₑ": 5.1, "effective_density_of_conduction_states_at_300_K_per_cm3": 2.9e+20, "conduction_bottom_at": "near k = (0, 0.24, 0.22)", "distance_to_the_next_conduction_band_eV": 0.0, "hole_mass_mₑ": 3.1, "hole_masses_by_direction_mₑ": {"along b": 2.9, "along c": 3.1, "along a": 3.4}, "hole_density_of_states_mass_mₑ": 6.2, "effective_density_of_valence_states_at_300_K_per_cm3": 3.9e+20, "valence_top_at": "near k = (0.33, 0, 0)", "distance_to_the_next_valence_band_eV": 0.0}, "structure": {"cell": {"a": 8.892, "b": 6.124, "c": 5.299}, "sites": [["Bi", "4c", 0.1832, 0.25, 0.5123], ["Cu", "4a", 0, 0, 0], ["O", "4c", 0.4266, 0.25, 0.6507], ["O", "8d", 0.1701, 0.4963, 0.8163]], "relaxed_in": "r²SCAN", "starting_structure": "a calculated one from the Alexandria database"}, "ground_state": {"method": "r²SCAN", "program": "dft", "energy_above_hull_meV_per_atom": 28, "magnetic_order": "none"}, "notes_on_the_results": {"notes": ["The gap of these bands, 0.81 eV, is well under HSE06's with spin–orbit coupling, 1.59, so their edges may be other states than the real ones, or have other shapes.", "The remaining notes are on the crystal's structure and ground state.", "The crystal's relaxation moved far from the starting structure."], "on_the_method": {"known_error": "We have no test on bands as narrow as its holes', whose masses depend strongly on the functional, and whose real carriers often hop as small polarons."}}, "run_times": {"this_property": ["r²SCAN single point with band energies, 6 runs (20 atoms, 90 k-points): from 12 s (bands at 42 k-points) to 31 s (bands at 320 k-points) on 16 vCPUs (AMD EPYC), summing to 2.1 min.", "r²SCAN single point with band energies (20 atoms, 90 k-points, bands at 2 k-points): 15 s on 4 vCPUs (AMD EPYC).", "BoltzTraP2, band interpolation and Boltzmann transport (20 atoms, 8 bands, 666 irreducible k-points): 15 s on 4 vCPUs (Intel Xeon).", "Together these used 35 vCPU-minutes."]}}